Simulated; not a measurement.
{"formula": "Gd6NpO12", "space_group": "R-3", "property": "relaxed structure and formation energy", "method": {"name": "r²SCAN+U (U = 1 eV on Np)", "program": "dft", "known_error": "On 18 oxides and halides of Np and Pu in our tests, each left out of the fit of its elements' energies, it missed measured formation enthalpies by 0.04 eV per atom on average, but, partly against estimated enthalpies, it put some halides 0.05 to 0.27 too low."}, "notes": ["A learned potential took the relaxation's first steps, and DFT finished it. No distortion of lower symmetry was looked for, except any that an order of spins or orbitals brings, so the crystal may be unstable against one.", "The values with spin–orbit coupling rest on a further run, with no atom moved and the spins started along c. All the others leave it out.", "The hull is built from a list of measured and predicted phases of these elements, in the same method. Most of those were relaxed by a learned potential and then loosely by DFT, which in a few left the potential's cell as it was.", "The energies of the metals with a U, and of O₂, F₂ and Cl₂, each have a shift that is fitted to measured formation enthalpies.", "A label such as O1 counts that element's sites, in the structure's order.", "The formation energy is relative to ferromagnetic hcp Gd, Np's fitted energy and O₂'s fitted energy.", "Our list of phases has no other structure of this formula, so none was compared.", "The moments on neptunium are the spins alone, without the orbital moment, which opposes the spin and is usually as large or larger. The real moments on neptunium, and their order, may be quite different, or they may vanish.", "Neptunium has no stable isotope, so this crystal is radioactive.", "The formation energy isn't corrected for spin–orbit coupling.", "In our tests on NpO₂ and PuO₂, the gap in r²SCAN+U was 0.9 to 1.4 eV too narrow (against the measured gaps in McCleskey et al., J. Appl. Phys. 113, 013515, 2013).", "With spin–orbit coupling a gap in r²SCAN+U is usually too narrow, so it needn't be nearer the real one than the gap without.", "r²SCAN+U can choose the wrong magnetic order, or give one to a crystal that really has none."], "caution": "Some of these results are doubtful; see the notes after them.", "values": {"formation_energy_eV_per_atom": -3.722, "energy_above_hull_meV_per_atom": 0, "band_gap_eV": 2.57, "gap_is_direct": false, "least_direct_gap_eV": 2.59, "density_g_per_cm3": 8.21, "volume_Å3_per_atom": 14.61, "magnetic_order": "ferrimagnetic", "kind_of_order_is_decided_in_this_method": false, "net_moment_μB_per_formula_unit": 1.0, "band_gap_with_spin_orbit_eV": 2.33, "dimensions_of_bonding": 3, "is_polar": false, "nearest_neighbours_Å": {"Np–O": 2.08, "Gd–O": 2.25}, "neighbours": {"Gd": "7 O (6 at 2.25 to 2.42 and 1 at 2.72 Å)", "Np": "6 O at 2.08 Å [NpO₆ octahedron, angles 84 to 96°]", "O1": "4 Gd (1 at 2.25, 2 at 2.30 and 1 at 2.33 Å)", "O2": "1 Np at 2.08 Å and 3 Gd (1 at 2.41, 1 at 2.42 and 1 at 2.72 Å)"}, "shortest_distances_of_other_pairs_Å": {"Gd–Gd": 3.6, "Gd–Np": 3.71}, "lowest_mixture_of_other_formulas": [{"formula": "Gd2O3", "space_group": "Ia-3", "share_of_atoms": 0.526, "formation_energy_eV_per_atom": -3.81, "structure_is_from": "the Materials Project"}, {"formula": "Gd2NpO6", "space_group": "C2/c", "share_of_atoms": 0.474, "formation_energy_eV_per_atom": -3.497, "structure_is_by_analogy": true}], "energy_above_that_mixture_meV_per_atom": -60}, "structure": {"cell": {"a": 10.045, "c": 9.532}, "sites": [["Gd", "18f", 0.0406, 0.2529, 0.6428], ["Np", "3a", 0, 0, 0], ["O", "18f", 0.0325, 0.2224, 0.3997], ["O", "18f", 0.0389, 0.1937, 0.8885]], "relaxed_in": "r²SCAN+U (U = 1 eV on Np)", "before_relaxation": {"source": "a guess, made by putting other elements into another crystal's structure, and relaxing or resizing it with learned potentials", "space_group": "R-3", "cell": {"a": 10.044, "c": 9.527}, "sites": [["Gd", "18f", 0.04, 0.2524, 0.6426], ["Np", "3a", 0, 0, 0], ["O", "18f", 0.032, 0.2218, 0.3993], ["O", "18f", 0.0372, 0.1925, 0.8882]]}}, "notes_on_the_results": {"notes": ["Through its 7 O, Gd shares edges with 8 Gd and 1 Np, and corners with 2 Gd and 1 Np. Through its 6 O, Np shares edges with 6 Gd, and corners with 6 Gd.", "The relaxed crystal is itself among the listed phases, one built by analogy with a form of Y₆UO₁₂.", "The magnetic order is undecided, since the lowest states are too close to rank with confidence.", "Occupations of the f shells' natural orbitals, out of 1 for each spin, with U = 1 eV on Np: Np, majority 1.00, 0.37 × 3, 0.14, 0.12 × 2 and minority 0.28, 0.26 × 2, 0.13, 0.11 × 2, 0.00. These 5f orbitals are found without spin–orbit coupling, which would mix them, so the real states are combinations of them.", "The electrons with a U may settle in several states, and this is the lowest that a search found in this cell.", "The band gap runs from the top of the valence bands at a point near k = (0.51, 0.26, 0.15) in the minority spin to the bottom of the conduction bands at the zone-boundary point k = (0.5, 0, 0.5) in the other. The least direct gap within one spin lies at a point near k = (0.51, 0.26, 0.15). Here k is in the reciprocal axes of the conventional cell."]}, "run_times": {"relaxation_and_ground_state": ["The learned potential PET-OMat, first guess at the structure, which DFT may not use (19 atoms): 9 s on 4 vCPUs (Intel Xeon).", "r²SCAN+U single point, 19 runs (19 atoms, spin-polarised): from 21 s to 2.6 min (both of those: 3×3×3 k-mesh, light settings) on 4 vCPUs, summing to 27 min.", "r²SCAN+U single point, 8 runs (spin-polarised): from 18 s (38 atoms, 16 k-points, light settings) to 77 s (38 atoms, 80 k-points) on 16 vCPUs (AMD EPYC), summing to 4.9 min.", "r²SCAN+U search for the lowest filling of the orbitals, 2 runs (19 atoms, 3×3×3 k-mesh, spin-polarised, light settings): 68 s to 4.5 min each on 4 vCPUs.", "r²SCAN+U relaxation (19 atoms, 54 k-points, spin-polarised, 6 steps): 78 s on 16 vCPUs (AMD EPYC).", "r²SCAN+U single point with band energies, 2 runs (19 atoms, 160 k-points, spin-polarised): 64 s (bands at 38 k-points) and 74 s (bands at 47 k-points) on 16 vCPUs (AMD EPYC).", "r²SCAN+U single point with band energies (19 atoms, 3×3×3 k-mesh, bands at 12 k-points, spin-polarised): 63 s on 4 vCPUs (AMD EPYC).", "r²SCAN+U+SOC single point with band energies, 2 runs (19 atoms, 3×3×3 k-mesh): 2.1 min (bands at 12 k-points) and 18 min (with a search for the band edges over many further k-points) on 16 vCPUs (AMD EPYC).", "Together these used 10 vCPU-hours."]}}